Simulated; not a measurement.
{"material": "amorphous Ge₁₃Se₅₂Te₃₅", "family": "infrared chalcogenide glasses", "design": {"base": "Se", "second": "Ge", "second_percent": 13, "third": "Te", "third_percent": 35, "fourth": null, "fourth_percent": 0}, "nominal_atomic_percent": {"Ge": 13.0, "Se": 52.0, "Te": 35.0}, "method": "One cell of this glass, which learned potentials quenched from the melt and DFT then relaxed. One cell's values scatter about the glass's. The melts were cooled under a load, which was chosen to bring six trial glasses near their measured densities. So fast a quench leaves more disorder than a real glass has, and the composition may really crystallise or unmix. VASP then calculated the cells in r²SCAN+rVV10 at one k-point, without spin. A cell counts as relaxed if no force is over 0.15 eV/Å. A learned potential proposes how the ions follow a strain or a field, and directions in which it slides are pinned. That can leave one cell's modulus a fifth too high. The moduli are Voigt's averages, an upper bound. Neighbours are counted within 0.4 Å of the sum of their covalent radii but not across four-membered rings, and their means are over the atoms. The mean bond length averages each kind of bond's median. The formation energy is from the elements' crystals and molecules, whose runs had their own cutoff and k-meshes, with no correction. The electrons' responses are plain r²SCAN's. The spectrum is of independent electrons on a finer mesh, with the empty bands raised by HSE06's shift. Tauc's line is fitted where α is 100,000 to 400,000 per cm. The index is at 1550 nm, from that spectrum alone. The index leaves out the defects' absorption, below the Tauc gap or under 0.25 eV in r²SCAN. A nearly gapless cell's index can be a fifth from the others'.", "check_against_measurements": {"summary": "Against measurements on chalcogenide films and glasses, this method's mean error, and its root-mean-square error in a change, were: density 3% low and 4% (32 cases, and 1 with no value); Young's modulus 14% low and 20% (32 cases); index 7% high and 11% (18 cases); dielectric constant κ 4% high and 24% (8 cases, and 2 with no value); Tauc gap 22% low and 29% (27 cases). Over amorphous materials of all sorts, they were 1% high and 2% for 50 bond lengths, and 1% high and 13% for 53 coordination numbers. Between like materials the Tauc gap did no better than predicting no change. There were too few cases to judge dielectric constant κ. No formation energy or thermal conductivity was compared.", "properties": {"density": {"bar": "met", "least_change_taken_as_resolved": "10%"}, "Young's modulus": {"bar": "missed, with an error in a change of 20%, against a bar of 13% and 44% for predicting no change", "least_change_taken_as_resolved": "22%"}, "refractive index": {"bar": "missed, with an error in a change of 11%, against a bar of 3.5% and 22% for predicting no change", "least_change_taken_as_resolved": "13%"}, "mean bond length": {"bar": "missed, with an error in a change of 2.7% among films, against a bar of 2% and 22% for predicting no change", "least_change_taken_as_resolved": "4%"}, "mean coordination number": {"bar": "missed, with an error in a change of 13% (15% among films), against a bar of 10% and 69% for predicting no change", "least_change_taken_as_resolved": "17%"}}, "failed": {"Tauc gap, between like materials": "an error in a change of 29%, against a bar of 9% and 24% for predicting no change"}}, "atoms_in_the_cell": {"Ge": 13, "Se": 52, "Te": 35}, "density_g_per_cm3": 4.816, "youngs_modulus_gpa": 15.348, "mean_coordination": 2.38, "mean_bond_length_angstrom": 2.534, "formation_energy_ev_per_atom": -0.012, "bulk_modulus_gpa": 11.52, "shear_modulus_gpa": 6.005, "failures": [], "structure_from_the_learned_potential": {"cubic_cell_side_angstrom": 14.798, "positions_angstrom": {"Ge": [[5.853, 4.404, 7.228], [4.074, 10.975, 3.512], [2.394, 8.604, 11.852], [14.27, 6.526, 12.478], [13.583, 2.366, 0.898], [6.783, 3.512, 2.253], [11.782, 3.844, 11.552], [7.28, 1.999, 4.939], [12.908, 0.5, 10.527], [13.352, 5.404, 1.094], [7.329, 5.455, 0.118], [4.178, 14.727, 13.492], [8.236, 8.256, 2.264]], "Se": [[10.779, 3.434, 9.436], [10.305, 9.421, 2.052], [11.66, 9.473, 7.673], [14.159, 10.758, 2.353], [0.498, 4.037, 0.845], [2.941, 12.854, 12.791], [4.9, 4.845, 9.364], [6.859, 6.383, 12.787], [2.808, 14.132, 5.062], [7.657, 5.81, 7.482], [13.792, 0.398, 6.26], [4.046, 13.641, 8.819], [4.422, 1.379, 11.595], [14.11, 4.294, 11.682], [10.465, 13.395, 1.843], [4.384, 9.356, 12.838], [0.695, 10.257, 12.498], [10.431, 5.497, 12.556], [14.556, 7.397, 6.981], [0.407, 0.084, 2.987], [8.691, 0.114, 4.79], [3.185, 1.013, 0.53], [11.643, 1.598, 12.355], [11.365, 8.944, 5.352], [14.744, 1.638, 9.662], [2.439, 8.284, 9.569], [11.13, 0.104, 9.022], [13.528, 7.58, 10.481], [6.428, 14.127, 14.08], [11.92, 4.422, 6.025], [5.487, 5.406, 1.637], [4.47, 4.684, 5.32], [9.917, 7.142, 5.225], [6.432, 8.878, 0.883], [5.536, 1.761, 3.273], [12.857, 7.109, 14.27], [13.11, 1.165, 2.849], [9.216, 6.284, 1.328], [8.302, 3.94, 4.038], [3.278, 11.693, 1.383], [13.554, 12.239, 0.695], [13.318, 6.491, 3.179], [0.829, 9.198, 1.231], [11.669, 3.743, 0.784], [7.764, 3.103, 0.127], [6.208, 11.976, 3.502], [1.759, 6.647, 13.122], [2.638, 11.733, 5.276], [14.0, 13.359, 11.483], [6.473, 2.074, 7.16], [9.365, 9.131, 12.989], [13.96, 0.709, 14.029]], "Te": [[3.825, 8.357, 6.447], [8.111, 13.336, 7.894], [3.175, 10.936, 9.266], [7.581, 10.634, 14.087], [0.9, 3.353, 4.54], [8.346, 14.717, 2.232], [2.082, 6.25, 6.37], [2.508, 4.012, 9.803], [4.238, 8.382, 3.662], [0.152, 9.702, 6.086], [8.237, 4.775, 11.363], [7.374, 14.583, 11.67], [1.57, 14.547, 11.162], [12.656, 13.0, 5.785], [7.503, 7.935, 4.731], [0.847, 13.987, 0.579], [11.004, 12.887, 12.681], [13.687, 10.131, 10.73], [11.468, 12.431, 8.33], [14.278, 3.861, 6.869], [6.509, 7.754, 9.19], [8.592, 12.132, 11.489], [11.553, 10.328, 13.639], [4.809, 13.726, 2.05], [5.723, 10.215, 10.682], [5.569, 13.21, 6.841], [9.27, 8.796, 8.917], [0.937, 7.469, 3.08], [7.327, 10.599, 7.901], [3.115, 3.491, 12.387], [10.333, 11.479, 3.549], [2.972, 2.516, 6.106], [0.398, 11.364, 8.321], [1.43, 14.748, 7.207], [11.426, 5.582, 8.202]]}}, "structure_relaxed_by_dft": {"cubic_cell_side_angstrom": 14.86, "positions_angstrom": {"Ge": [[5.976, 4.368, 7.312], [4.028, 10.896, 3.49], [2.519, 8.614, 11.846], [14.387, 6.544, 12.482], [13.686, 2.375, 0.916], [6.854, 3.533, 2.263], [11.942, 3.834, 11.489], [7.346, 1.971, 4.958], [13.079, 0.471, 10.526], [13.353, 5.396, 1.007], [7.399, 5.486, 0.113], [4.138, 0.06, 13.683], [8.236, 8.271, 2.22]], "Se": [[10.887, 3.458, 9.393], [10.29, 9.488, 2.01], [11.872, 9.329, 7.393], [14.219, 10.88, 2.483], [0.491, 4.1, 0.891], [2.879, 13.063, 12.941], [5.108, 4.968, 9.435], [7.083, 6.418, 12.802], [2.579, 13.743, 5.062], [7.925, 5.619, 7.531], [13.788, 0.205, 6.269], [3.968, 13.779, 8.809], [4.398, 1.45, 11.721], [14.266, 4.346, 11.593], [10.444, 13.527, 1.749], [4.542, 9.354, 12.742], [0.947, 10.366, 12.581], [10.598, 5.494, 12.505], [14.694, 7.161, 7.073], [0.257, 14.857, 3.164], [8.644, 0.019, 4.764], [3.136, 1.115, 0.666], [11.801, 1.599, 12.314], [11.216, 9.033, 5.075], [14.836, 1.629, 9.552], [2.498, 8.305, 9.552], [11.178, 14.765, 9.193], [13.687, 7.74, 10.548], [6.344, 14.238, 14.326], [12.003, 4.832, 6.098], [5.546, 5.422, 1.651], [4.524, 4.603, 5.445], [9.884, 7.126, 5.104], [6.454, 8.831, 0.784], [5.574, 1.814, 3.3], [12.966, 7.134, 14.268], [13.131, 1.249, 2.895], [9.284, 6.294, 1.357], [8.408, 3.895, 4.052], [3.175, 11.74, 1.429], [13.595, 12.292, 0.771], [13.209, 6.565, 3.055], [0.69, 9.26, 1.291], [11.725, 3.679, 0.663], [7.84, 3.126, 0.125], [6.129, 11.972, 3.484], [1.814, 6.719, 13.161], [2.663, 11.346, 5.431], [14.219, 13.454, 11.535], [6.595, 2.043, 7.22], [9.408, 9.226, 13.034], [14.104, 0.69, 14.151]], "Te": [[3.792, 8.43, 6.334], [8.018, 13.617, 7.983], [3.238, 10.916, 9.269], [7.587, 10.683, 14.103], [0.814, 3.089, 4.845], [8.282, 14.801, 2.181], [2.206, 6.18, 6.331], [2.675, 4.23, 9.876], [4.341, 8.33, 3.589], [14.513, 9.674, 6.533], [8.348, 4.671, 11.476], [7.386, 14.825, 11.977], [1.686, 14.789, 11.232], [12.52, 12.954, 5.843], [7.479, 7.987, 4.684], [0.842, 14.057, 0.7], [11.168, 12.847, 12.468], [13.778, 10.251, 11.094], [11.507, 12.365, 8.434], [14.298, 4.154, 7.068], [6.846, 7.704, 8.987], [8.557, 12.377, 11.597], [11.564, 10.427, 13.793], [4.698, 13.792, 2.139], [5.803, 10.27, 10.472], [5.496, 13.41, 6.806], [9.24, 9.216, 8.937], [0.766, 7.44, 3.029], [7.233, 10.959, 7.742], [3.216, 3.671, 12.473], [10.213, 11.609, 3.429], [3.015, 2.35, 6.234], [0.293, 11.454, 8.597], [1.409, 14.546, 7.237], [11.371, 5.739, 8.352]]}}, "run_times": ["melt and quench on a learned NEP in LAMMPS, and an anneal on PET-MAD-S 1.6, 6 runs (100 atoms): 629 to 913 s each on 4 vCPUs (AMD EPYC, Intel Xeon).", "r²SCAN+rVV10 relaxation in VASP, 6 runs (100 atoms): 681 to 3,187 s each on 16 vCPUs (AMD EPYC, Intel Xeon).", "r²SCAN response to a field in VASP, with no result, 2 runs: 131 to 3,984 s each on 16 vCPUs (AMD EPYC, Intel Xeon).", "r²SCAN+rVV10 elastic constants in VASP, 6 runs (100 atoms): 901 to 1,579 s each on 16 vCPUs (AMD EPYC, Intel Xeon).", "HSE06 levels in VASP, 4 runs (100 atoms): 192 to 263 s each on 16 vCPUs (AMD EPYC, Intel Xeon).", "r²SCAN optical spectrum in VASP, 4 runs (100 atoms): 453 to 803 s each on 16 vCPUs (AMD EPYC, Intel Xeon).", "r²SCAN response to a field in VASP, 2 runs (100 atoms): 2,876 to 6,199 s each on 16 vCPUs (AMD EPYC).", "r²SCAN+rVV10 force constants in VASP, 2 runs (100 atoms): 690 to 1,018 s each on 16 vCPUs (AMD EPYC, Intel Xeon)."]}